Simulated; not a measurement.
{"formula": "BeIBr", "space_group": "Ima2", "property": "effective masses", "method": {"name": "r²SCAN+rVV10 without spin–orbit coupling or phonons, as the bare bands' conductivity masses, averaged over each edge's carriers at 300 K", "program": "The DFT code and BoltzTraP2 26.3.1", "known_error": "We have no test on bands as narrow as its holes', whose masses depend strongly on the functional, and whose real carriers often hop as small polarons, while in our tests the electrons' masses of 12 semiconductors were 8% off HSE06's."}, "notes": ["A carrier's mass is the harmonic mean over directions.", "The distance to the next band is the least at one k-point, among the states within 0.1 eV of the edge.", "Spin–orbit coupling on its heavy atoms can change the masses markedly.", "Coordinates of k are in the reciprocal axes of the conventional cell.", "The remaining notes are on the crystal's structure and ground state.", "The gap of a halide in r²SCAN+rVV10 is typically 25 to 35% too narrow, by our tests.", "With spin–orbit coupling a gap in r²SCAN+rVV10 is usually too narrow, so it needn't be nearer the real one than the gap without."], "values": {"electron_mass_mₑ": 0.78, "electron_masses_by_direction_mₑ": {"along a": 0.58, "along c": 0.79, "along b": 1.2}, "electron_density_of_states_mass_mₑ": 1.3, "effective_density_of_conduction_states_at_300_K_per_cm3": 3.8e+19, "conduction_bottom_at": "near k = (0.2, 1, 0)", "distance_to_the_next_conduction_band_eV": 0.24, "hole_mass_mₑ": 4.4, "hole_masses_by_direction_mₑ": {"along a": 3.1, "along c": 4.5, "along b": 7.2}, "hole_density_of_states_mass_mₑ": 7.1, "effective_density_of_valence_states_at_300_K_per_cm3": 4.7e+20, "valence_top_at": "zone-boundary point k = (0, 0.5, 0.5)", "distance_to_the_next_valence_band_eV": 0.15}, "structure": {"cell": {"a": 5.705, "b": 11.226, "c": 5.799}, "sites": [["Be", "4a", 0, 0, 0], ["I", "4b", 0.25, 0.1246, 0.2348], ["Br", "4b", 0.25, 0.6028, 0.2932]], "relaxed_in": "r²SCAN+rVV10", "starting_structure": "a calculated one from the Open Quantum Materials Database"}, "ground_state": {"method": "r²SCAN+rVV10", "program": "dft", "energy_above_hull_meV_per_atom": 17, "magnetic_order": "none"}, "run_times": {"this_property": ["r²SCAN+rVV10 single point with band energies, 2 runs (6 atoms, 48 k-points): 5 s (bands at 2 k-points) and 13 s (bands at 58 k-points) on 4 vCPUs (Intel Xeon).", "r²SCAN+rVV10 single point with band energies, 4 runs (6 atoms, 48 k-points): from 9 s (bands at 250 k-points) to 16 s (bands at 320 k-points) on 16 vCPUs, summing to 50 s.", "BoltzTraP2, band interpolation and Boltzmann transport (6 atoms, 4 bands, 557 irreducible k-points): 5 s on 4 vCPUs (Intel Xeon).", "Together these used 15 vCPU-minutes."]}}